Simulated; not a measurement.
{"material": "amorphous Al₂Ti₂O₇ on SiGe", "family": "amorphous insulators on silicon, germanium and other cubic channels", "design": {"channel": "SiGe", "host": "Al", "guest": "Ti", "share": 0.5, "nitrogen": 0}, "what": "one periodic stack of amorphous Al₂Ti₂O₇ and SiGe(001), with two interfaces", "formula": "Al24Ti24Ge44O100Si44", "method": "A stack is periodic, with two abrupt interfaces on SiGe(001), and has no native oxide, interlayer, hydrogen or fixed charge. The insulator has just enough extra anions to take the electrons of the faces' cut bonds. The channel is an unstrained, ordered cell of eight atoms, and not a random alloy. The insulator was melted and quenched between the faces by the learned potential PET-MAD, with every mass set to 25 u, under restraints that keep the channel whole, its back bonds free of anions, the anions apart and the film unpolarised. Then r²SCAN relaxed it for up to about eight steps at one k-point, with the channel's inner planes held, and lined up the two sides by the potentials at their atoms. The insulator's edges are medians over 6 cells of the glass alone, which PET-MAD quenched and r²SCAN relaxed. They are from PBE0 with 1/ε∞ of exact exchange, in one snapshot of PET-MAD's zero-point and 300 K vibrations. The channel's edges are HSE06's at r²SCAN's lattice, with the valence edge raised as spin–orbit coupling raises r²SCAN's. The code is our DFT code, but for the channel's lattice and spin–orbit shift and the glass's ε∞, which are VASP's.", "check_against_measurements": {"summary": "This method failed its check, against internal photoemission from one group on 12 channels and photoemission from seven groups on silicon. Between channels, a change in the insulator's conduction edge over the channel's valence edge was 0.68 eV off (root mean square), where 0.5 was allowed and predicting no change gives 0.70. A change of insulator was 0.69 eV off for electrons, against 0.64, and 0.87 for holes, against 0.92. Without silica, both were about twice as far off as predicting no change. Against internal photoemission, the conduction edges of insulators other than silica lay 0.5 eV too low on silicon, on average, and 0.5 eV too high on germanium. Barriers for holes were 0.7 eV too high on average, and Al₂O₃'s and HfO₂'s on silicon 0.9 to 2.3 eV too high. Nine of the alloy channels weren't compared, SiGe among them. The channel's gap, which the barrier for electrons subtracts, is unchecked, as are the density, the permittivity and the bonds.", "properties": {}}, "caveats": ["The potential feels no long-range field, and it sets where the ions near the interface end up, and so the interface's dipole. Melting eight pairs again in r²SCAN moved their mean barriers by up to 0.7 eV, and the standard errors leave that out.", "A stack has a gap if r²SCAN gives it over 0.3 eV at its one k-point. The others are averaged in, and the mean is unsound if they are the majority.", "By our own rule, a cell is partly crystallised if its cations' strongest Bragg peak is over half a perfect crystal's. Glassy ones have 0.15 to 0.4 of it, and some lie between.", "The hybrid's gaps of these glasses can miss those of real films by about 2 eV either way. Silica's is 9.9 eV against a measured 8.9 (Afanas'ev and Stesmans, 2000)."], "this_stack": {"electron_barrier_ev": 0.673, "hole_barrier_ev": 4.017, "r2scan_gap_at_one_k_point_ev": 0.308}, "mean_of_all_stacks": {"electron_barrier_ev": 1.035, "hole_barrier_ev": 3.654, "percent_with_a_gap": 80.0}, "partly_crystallised": false, "strongest_bragg_peak_of_the_cations": 0.199, "mean_atom_of_the_channel_faces": {"bonds_to_insulator_anions": 2.0, "bonds_to_insulator_cations": 0.0, "bonds_along_the_face": 0.0, "share_with_under_four_bonds": 0.0}, "largest_force_left_ev_angstrom": 0.082, "quench_ps": 13.8, "structure_from_learned_potential": {"lattice_angstrom": [[11.106, 0.0, 0.0], [0.0, 11.106, 0.0], [0.0, 0.0, 31.587]], "sites_fractional": [["Si", 0.9996, 0.9983, 0.4332], ["Ge", 0.2033, 0.2062, 0.4401], ["Si", 0.0192, 0.5194, 0.4433], ["Ge", 0.224, 0.733, 0.4391], ["Si", 0.5221, 0.0183, 0.4481], ["Ge", 0.7254, 0.2364, 0.4381], ["Si", 0.5092, 0.502, 0.4467], ["Ge", 0.7792, 0.7935, 0.4402], ["Si", 0.1128, 0.372, 0.3983], ["Ge", 0.375, 0.1153, 0.4006], ["Si", 0.1178, 0.8698, 0.392], ["Ge", 0.3768, 0.6159, 0.4002], ["Si", 0.6133, 0.3796, 0.3962], ["Ge", 0.8727, 0.1268, 0.3941], ["Si", 0.6166, 0.8822, 0.3985], ["Ge", 0.881, 0.628, 0.3986], ["Si", 0.9995, 0.2504, 0.3517], ["Ge", 0.2488, 0.9984, 0.3522], ["Si", 0.9987, 0.7456, 0.3503], ["Ge", 0.246, 0.4964, 0.3541], ["Si", 0.4962, 0.247, 0.3537], ["Ge", 0.7426, 0.9999, 0.3518], ["Si", 0.5006, 0.7462, 0.355], ["Ge", 0.7464, 0.5026, 0.3539], ["Si", 0.1223, 0.125, 0.3077], ["Ge", 0.3778, 0.375, 0.3077], ["Si", 0.1223, 0.625, 0.3077], ["Ge", 0.3778, 0.875, 0.3077], ["Si", 0.6223, 0.125, 0.3077], ["Ge", 0.8778, 0.375, 0.3077], ["Si", 0.6223, 0.625, 0.3077], ["Ge", 0.8778, 0.875, 0.3077], ["Si", 0.0027, 0.0, 0.2637], ["Ge", 0.2472, 0.25, 0.2637], ["Si", 0.0027, 0.5, 0.2637], ["Ge", 0.2472, 0.75, 0.2637], ["Si", 0.5027, 0.0, 0.2637], ["Ge", 0.7472, 0.25, 0.2637], ["Si", 0.5027, 0.5, 0.2637], ["Ge", 0.7472, 0.75, 0.2637], ["Si", 0.1223, 0.375, 0.2198], ["Ge", 0.3778, 0.125, 0.2198], ["Si", 0.1223, 0.875, 0.2198], ["Ge", 0.3778, 0.625, 0.2198], ["Si", 0.6223, 0.375, 0.2198], ["Ge", 0.8778, 0.125, 0.2198], ["Si", 0.6223, 0.875, 0.2198], ["Ge", 0.8778, 0.625, 0.2198], ["Si", 0.0027, 0.25, 0.1758], ["Ge", 0.2472, 0.0, 0.1758], ["Si", 0.0027, 0.75, 0.1758], ["Ge", 0.2472, 0.5, 0.1758], ["Si", 0.5027, 0.25, 0.1758], ["Ge", 0.7472, 0.0, 0.1758], ["Si", 0.5027, 0.75, 0.1758], ["Ge", 0.7472, 0.5, 0.1758], ["Si", 0.1223, 0.125, 0.1319], ["Ge", 0.3778, 0.375, 0.1319], ["Si", 0.1223, 0.625, 0.1319], ["Ge", 0.3778, 0.875, 0.1319], ["Si", 0.6223, 0.125, 0.1319], ["Ge", 0.8778, 0.375, 0.1319], ["Si", 0.6223, 0.625, 0.1319], ["Ge", 0.8778, 0.875, 0.1319], ["Si", 0.0017, 0.001, 0.0883], ["Ge", 0.2522, 0.2485, 0.0871], ["Si", 0.0093, 0.4944, 0.0858], ["Ge", 0.2454, 0.7534, 0.088], ["Si", 0.5046, 0.9979, 0.0873], ["Ge", 0.7493, 0.2499, 0.0873], ["Si", 0.502, 0.5001, 0.09], ["Ge", 0.7563, 0.7471, 0.0876], ["Si", 0.1388, 0.3746, 0.04], ["Ge", 0.3806, 0.1227, 0.0424], ["Si", 0.0978, 0.8574, 0.0457], ["Ge", 0.3938, 0.6374, 0.0482], ["Si", 0.6132, 0.3717, 0.0465], ["Ge", 0.8873, 0.1326, 0.0429], ["Si", 0.6361, 0.8778, 0.0453], ["Ge", 0.8887, 0.6241, 0.0419], ["Si", 0.0322, 0.2305, 0.9979], ["Ge", 0.2187, 0.0009, 0.0094], ["Si", 0.0264, 0.6908, 0.9864], ["Ge", 0.2654, 0.5287, 0.001], ["Si", 0.5263, 0.228, 0.9998], ["Ge", 0.7449, 0.0189, 0.9993], ["Si", 0.5356, 0.7387, 0.0036], ["Ge", 0.7268, 0.5136, 0.0059], ["O", 0.4808, 0.2789, 0.9552], ["O", 0.5437, 0.5222, 0.8042], ["Al", 0.2835, 0.7709, 0.7663], ["Ti", 0.623, 0.3622, 0.6685], ["Al", 0.4212, 0.7422, 0.5785], ["O", 0.3904, 0.3586, 0.5837], ["O", 0.2603, 0.9344, 0.7661], ["Al", 0.3789, 0.473, 0.6219], ["O", 0.2992, 0.3823, 0.7897], ["Al", 0.8809, 0.6744, 0.6634], ["O", 0.4448, 0.1223, 0.7394], ["O", 0.7733, 0.4088, 0.6725], ["O", 0.0943, 0.0908, 0.4559], ["Ti", 0.4648, 0.9403, 0.6457], ["O", 0.9883, 0.5768, 0.9503], ["O", 0.1856, 0.9194, 0.8788], ["O", 0.1006, 0.7751, 0.7587], ["O", 0.4418, 0.9947, 0.8976], ["Al", 0.1745, 0.3072, 0.767], ["O", 0.7115, 0.1038, 0.7565], ["Al", 0.3313, 0.0735, 0.779], ["O", 0.3341, 0.5129, 0.9518], ["Al", 0.6718, 0.4347, 0.7758], ["O", 0.2373, 0.1751, 0.745], ["Al", 0.392, 0.592, 0.9094], ["O", 0.3527, 0.5134, 0.863], ["O", 0.5493, 0.6074, 0.9034], ["O", 0.7738, 0.4324, 0.9597], ["O", 0.0653, 0.6941, 0.8674], ["O", 0.8476, 0.2112, 0.8341], ["Ti", 0.4815, 0.2214, 0.6001], ["Ti", 0.9136, 0.3835, 0.705], ["O", 0.8454, 0.3835, 0.7581], ["O", 0.1031, 0.104, 0.9818], ["O", 0.6244, 0.169, 0.8797], ["O", 0.5739, 0.7038, 0.7148], ["O", 0.2515, 0.2438, 0.4911], ["O", 0.5472, 0.7247, 0.5499], ["Al", 0.7017, 0.2813, 0.8451], ["O", 0.8858, 0.3588, 0.5669], ["Al", 0.2117, 0.5704, 0.5611], ["O", 0.9101, 0.1977, 0.7015], ["O", 0.2574, 0.4674, 0.5239], ["O", 0.6304, 0.1305, 0.9914], ["Ti", 0.8264, 0.4142, 0.5184], ["O", 0.4447, 0.7749, 0.6357], ["O", 0.3486, 0.6016, 0.5895], ["Al", 0.1965, 0.8438, 0.534], ["O", 0.4464, 0.0593, 0.8216], ["O", 0.2617, 0.801, 0.4865], ["Ti", 0.5883, 0.2032, 0.7466], ["O", 0.9356, 0.5567, 0.7025], ["O", 0.4805, 0.9725, 0.4937], ["O", 0.855, 0.7551, 0.716], ["Ti", 0.9312, 0.4043, 0.8172], ["Al", 0.6468, 0.6626, 0.5147], ["O", 0.7253, 0.5841, 0.7605], ["O", 0.6025, 0.289, 0.8005], ["O", 0.9553, 0.4071, 0.8748], ["O", 0.4272, 0.2326, 0.6576], ["O", 0.4249, 0.1711, 0.5451], ["Ti", 0.9366, 0.705, 0.9035], ["O", 0.2259, 0.7116, 0.8162], ["O", 0.1828, 0.2098, 0.6651], ["O", 0.9267, 0.7148, 0.5438], ["O", 0.3295, 0.6918, 0.7178], ["O", 0.9027, 0.7463, 0.8016], ["Al", 0.2117, 0.7661, 0.8673], ["O", 0.0712, 0.0017, 0.707], ["O", 0.762, 0.2891, 0.4884], ["Al", 0.5607, 0.0324, 0.86], ["O", 0.0549, 0.2831, 0.8051], ["O", 0.0567, 0.917, 0.5298], ["Ti", 0.9151, 0.4376, 0.9307], ["Ti", 0.0369, 0.1195, 0.6725], ["O", 0.5062, 0.0322, 0.5989], ["Al", 0.7764, 0.1136, 0.7057], ["Al", 0.3784, 0.8776, 0.9296], ["Ti", 0.6648, 0.5563, 0.8707], ["O", 0.1569, 0.7193, 0.5652], ["O", 0.0041, 0.0159, 0.7936], ["O", 0.6197, 0.3899, 0.8817], ["Al", 0.4378, 0.0103, 0.545], ["O", 0.6653, 0.7041, 0.8347], ["O", 0.7822, 0.9862, 0.9469], ["Ti", 0.4481, 0.6601, 0.6824], ["O", 0.1176, 0.6196, 0.4569], ["Al", 0.9549, 0.4415, 0.6053], ["Ti", 0.3262, 0.149, 0.6916], ["Ti", 0.904, 0.8602, 0.5258], ["Ti", 0.7034, 0.8371, 0.6997], ["O", 0.6135, 0.3027, 0.6117], ["Al", 0.5277, 0.2789, 0.9039], ["O", 0.7048, 0.9645, 0.8543], ["O", 0.2254, 0.1222, 0.8229], ["O", 0.9697, 0.0561, 0.8869], ["O", 0.9766, 0.0455, 0.6275], ["O", 0.9981, 0.5462, 0.7949], ["Ti", 0.4148, 0.4161, 0.8259], ["O", 0.4393, 0.7617, 0.787], ["O", 0.3405, 0.8846, 0.5617], ["O", 0.2505, 0.9425, 0.9565], ["O", 0.5903, 0.3767, 0.7294], ["O", 0.0946, 0.373, 0.7246], ["O", 0.4744, 0.8142, 0.9661], ["Ti", 0.3526, 0.3403, 0.5201], ["O", 0.8623, 0.8309, 0.8789], ["O", 0.3292, 0.0007, 0.6696], ["Al", 0.0629, 0.6929, 0.8068], ["O", 0.7475, 0.7798, 0.4951], ["O", 0.4586, 0.4045, 0.4809], ["Ti", 0.8758, 0.9139, 0.627], ["O", 0.8112, 0.5925, 0.8966], ["O", 0.9955, 0.7951, 0.9505], ["O", 0.6854, 0.8355, 0.7699], ["O", 0.6295, 0.6344, 0.9884], ["O", 0.2075, 0.1449, 0.9067], ["O", 0.8007, 0.9744, 0.6812], ["O", 0.3284, 0.7407, 0.9034], ["O", 0.0819, 0.5217, 0.5865], ["O", 0.8265, 0.9246, 0.574], ["Ti", 0.9942, 0.1363, 0.8297], ["O", 0.6267, 0.1175, 0.4538], ["Ti", 0.5752, 0.6927, 0.7789], ["Al", 0.8245, 0.9789, 0.8952], ["O", 0.2613, 0.4622, 0.6565], ["O", 0.8912, 0.5815, 0.6188], ["Ti", 0.7653, 0.8249, 0.8203], ["O", 0.1656, 0.6569, 0.9936], ["O", 0.4038, 0.2717, 0.8673], ["O", 0.5697, 0.9365, 0.687], ["O", 0.9882, 0.3077, 0.9572], ["O", 0.7462, 0.7713, 0.6499], ["Al", 0.0985, 0.9345, 0.7556], ["Al", 0.0088, 0.6718, 0.5886], ["O", 0.9044, 0.9089, 0.4608], ["O", 0.9529, 0.4636, 0.4834], ["O", 0.5006, 0.5082, 0.6575], ["O", 0.9784, 0.7816, 0.6331], ["Al", 0.1508, 0.3694, 0.6715], ["O", 0.0055, 0.3622, 0.6499], ["O", 0.6528, 0.1999, 0.6881], ["Ti", 0.3271, 0.1214, 0.8652], ["Ti", 0.8775, 0.6291, 0.7528], ["Ti", 0.1219, 0.019, 0.9182], ["O", 0.7628, 0.436, 0.8273], ["O", 0.5843, 0.6127, 0.4655], ["O", 0.7262, 0.5333, 0.5294]]}, "structure_after_r2scan": {"lattice_angstrom": [[11.106, 0.0, 0.0], [0.0, 11.106, 0.0], [0.0, 0.0, 31.587]], "sites_fractional": [["Si", 0.0005, 0.9968, 0.4314], ["Ge", 0.203, 0.206, 0.4383], ["Si", 0.0187, 0.5188, 0.4413], ["Ge", 0.2232, 0.7319, 0.4372], ["Si", 0.5226, 0.0179, 0.4451], ["Ge", 0.7254, 0.2356, 0.4362], ["Si", 0.5098, 0.4992, 0.4441], ["Ge", 0.7811, 0.7933, 0.4386], ["Si", 0.112, 0.3701, 0.3977], ["Ge", 0.374, 0.1166, 0.4], ["Si", 0.1187, 0.8681, 0.391], ["Ge", 0.3757, 0.6155, 0.3998], ["Si", 0.6157, 0.3778, 0.395], ["Ge", 0.8722, 0.1263, 0.3936], ["Si", 0.6179, 0.8796, 0.3979], ["Ge", 0.8801, 0.6285, 0.398], ["Si", 0.9986, 0.2496, 0.3509], ["Ge", 0.2488, 0.9979, 0.3515], ["Si", 0.9981, 0.7453, 0.3496], ["Ge", 0.2451, 0.495, 0.3534], ["Si", 0.4959, 0.247, 0.3529], ["Ge", 0.7424, 0.9987, 0.3511], ["Si", 0.5001, 0.745, 0.3543], ["Ge", 0.7469, 0.502, 0.3529], ["Si", 0.1223, 0.125, 0.3077], ["Ge", 0.3778, 0.375, 0.3077], ["Si", 0.1223, 0.625, 0.3077], ["Ge", 0.3778, 0.875, 0.3077], ["Si", 0.6223, 0.125, 0.3077], ["Ge", 0.8778, 0.375, 0.3077], ["Si", 0.6223, 0.625, 0.3077], ["Ge", 0.8778, 0.875, 0.3077], ["Si", 0.0027, 0.0, 0.2637], ["Ge", 0.2472, 0.25, 0.2637], ["Si", 0.0027, 0.5, 0.2637], ["Ge", 0.2472, 0.75, 0.2637], ["Si", 0.5027, 0.0, 0.2637], ["Ge", 0.7472, 0.25, 0.2637], ["Si", 0.5027, 0.5, 0.2637], ["Ge", 0.7472, 0.75, 0.2637], ["Si", 0.1223, 0.375, 0.2198], ["Ge", 0.3778, 0.125, 0.2198], ["Si", 0.1223, 0.875, 0.2198], ["Ge", 0.3778, 0.625, 0.2198], ["Si", 0.6223, 0.375, 0.2198], ["Ge", 0.8778, 0.125, 0.2198], ["Si", 0.6223, 0.875, 0.2198], ["Ge", 0.8778, 0.625, 0.2198], ["Si", 0.0027, 0.25, 0.1758], ["Ge", 0.2472, 0.0, 0.1758], ["Si", 0.0027, 0.75, 0.1758], ["Ge", 0.2472, 0.5, 0.1758], ["Si", 0.5027, 0.25, 0.1758], ["Ge", 0.7472, 0.0, 0.1758], ["Si", 0.5027, 0.75, 0.1758], ["Ge", 0.7472, 0.5, 0.1758], ["Si", 0.1223, 0.125, 0.1319], ["Ge", 0.3778, 0.375, 0.1319], ["Si", 0.1223, 0.625, 0.1319], ["Ge", 0.3778, 0.875, 0.1319], ["Si", 0.6223, 0.125, 0.1319], ["Ge", 0.8778, 0.375, 0.1319], ["Si", 0.6223, 0.625, 0.1319], ["Ge", 0.8778, 0.875, 0.1319], ["Si", 0.997, 0.005, 0.0885], ["Ge", 0.2497, 0.2513, 0.0863], ["Si", 0.0062, 0.4959, 0.0851], ["Ge", 0.2488, 0.7505, 0.0886], ["Si", 0.5032, 0.9991, 0.0871], ["Ge", 0.7483, 0.2511, 0.0872], ["Si", 0.5003, 0.501, 0.0892], ["Ge", 0.7554, 0.7472, 0.0872], ["Si", 0.1343, 0.376, 0.038], ["Ge", 0.3831, 0.1284, 0.0413], ["Si", 0.1127, 0.8731, 0.0476], ["Ge", 0.39, 0.6352, 0.0455], ["Si", 0.6149, 0.3744, 0.0453], ["Ge", 0.8835, 0.1331, 0.0414], ["Si", 0.6333, 0.8783, 0.045], ["Ge", 0.8865, 0.625, 0.04], ["Si", 0.0279, 0.2306, 0.9963], ["Ge", 0.2251, 0.0105, 0.0064], ["Si", 0.0337, 0.7349, 0.9983], ["Ge", 0.2545, 0.5322, 0.9985], ["Si", 0.5283, 0.2317, 0.9984], ["Ge", 0.7394, 0.0191, 0.9987], ["Si", 0.5342, 0.7404, 0.0027], ["Ge", 0.7248, 0.5154, 0.0035], ["O", 0.4788, 0.2814, 0.9537], ["O", 0.5379, 0.5188, 0.7965], ["Al", 0.2819, 0.7646, 0.7647], ["Ti", 0.6278, 0.3589, 0.6652], ["Al", 0.4222, 0.7366, 0.5766], ["O", 0.3911, 0.3533, 0.5815], ["O", 0.2595, 0.9277, 0.7632], ["Al", 0.3807, 0.4676, 0.6197], ["O", 0.2998, 0.372, 0.7886], ["Al", 0.8855, 0.6708, 0.6623], ["O", 0.4464, 0.1147, 0.7359], ["O", 0.7787, 0.4034, 0.6693], ["O", 0.0959, 0.0888, 0.4539], ["Ti", 0.4665, 0.9342, 0.643], ["O", 0.9913, 0.5579, 0.9402], ["O", 0.1886, 0.9271, 0.8761], ["O", 0.0983, 0.7677, 0.7578], ["O", 0.4405, 0.9937, 0.8957], ["Al", 0.1746, 0.2949, 0.7667], ["O", 0.7113, 0.1021, 0.7531], ["Al", 0.335, 0.0654, 0.776], ["O", 0.3233, 0.5179, 0.9488], ["Al", 0.6699, 0.4325, 0.7725], ["O", 0.2389, 0.1676, 0.7416], ["Al", 0.3891, 0.5927, 0.9072], ["O", 0.3578, 0.5109, 0.8602], ["O", 0.5472, 0.6086, 0.9026], ["O", 0.7647, 0.4344, 0.9564], ["O", 0.0646, 0.6999, 0.8671], ["O", 0.8368, 0.2069, 0.8297], ["Ti", 0.4819, 0.2157, 0.5971], ["Ti", 0.9166, 0.3789, 0.7034], ["O", 0.8428, 0.376, 0.7554], ["O", 0.1042, 0.1065, 0.9793], ["O", 0.6199, 0.1694, 0.8771], ["O", 0.5741, 0.7003, 0.7127], ["O", 0.2528, 0.2405, 0.4898], ["O", 0.549, 0.7214, 0.5483], ["Al", 0.6926, 0.2803, 0.8419], ["O", 0.8871, 0.3545, 0.5658], ["Al", 0.2133, 0.5666, 0.5583], ["O", 0.9102, 0.194, 0.6981], ["O", 0.2613, 0.4676, 0.5203], ["O", 0.6295, 0.1327, 0.9872], ["Ti", 0.8292, 0.4113, 0.517], ["O", 0.4466, 0.7685, 0.6337], ["O", 0.3495, 0.5961, 0.5876], ["Al", 0.1973, 0.8407, 0.5325], ["O", 0.4471, 0.0503, 0.819], ["O", 0.2614, 0.7983, 0.4851], ["Ti", 0.5876, 0.2001, 0.7432], ["O", 0.9371, 0.5534, 0.7015], ["O", 0.4808, 0.9694, 0.4908], ["O", 0.8604, 0.7538, 0.7144], ["Ti", 0.9274, 0.3974, 0.8147], ["Al", 0.6486, 0.6593, 0.5127], ["O", 0.7287, 0.5806, 0.7576], ["O", 0.5956, 0.2868, 0.7967], ["O", 0.9484, 0.395, 0.8704], ["O", 0.4258, 0.2225, 0.6542], ["O", 0.4271, 0.1651, 0.543], ["Ti", 0.9405, 0.6941, 0.9068], ["O", 0.2255, 0.7112, 0.8155], ["O", 0.1821, 0.202, 0.6623], ["O", 0.9303, 0.7109, 0.5419], ["O", 0.3292, 0.6857, 0.7158], ["O", 0.9024, 0.7431, 0.8008], ["Al", 0.2103, 0.7714, 0.8661], ["O", 0.0684, 0.9926, 0.7057], ["O", 0.7641, 0.2884, 0.4865], ["Al", 0.5602, 0.0297, 0.8585], ["O", 0.0504, 0.2724, 0.8031], ["O", 0.0573, 0.9142, 0.5292], ["Ti", 0.9077, 0.4293, 0.9274], ["Ti", 0.0379, 0.1118, 0.6714], ["O", 0.5096, 0.0252, 0.5963], ["Al", 0.7767, 0.1106, 0.7027], ["Al", 0.378, 0.8778, 0.9283], ["Ti", 0.6626, 0.5549, 0.8705], ["O", 0.1594, 0.7157, 0.5636], ["O", 0.0017, 0.0095, 0.792], ["O", 0.6005, 0.3899, 0.8756], ["Al", 0.4411, 0.0042, 0.5423], ["O", 0.6613, 0.6966, 0.8328], ["O", 0.7788, 0.9821, 0.9465], ["Ti", 0.4486, 0.6545, 0.6807], ["O", 0.1177, 0.6184, 0.455], ["Al", 0.9575, 0.4383, 0.6035], ["Ti", 0.3257, 0.14, 0.6886], ["Ti", 0.9055, 0.8562, 0.5245], ["Ti", 0.7059, 0.8333, 0.6988], ["O", 0.6138, 0.2989, 0.609], ["Al", 0.52, 0.2761, 0.9019], ["O", 0.7035, 0.9596, 0.8535], ["O", 0.231, 0.1193, 0.8179], ["O", 0.964, 0.0494, 0.8843], ["O", 0.9808, 0.0402, 0.6255], ["O", 0.9967, 0.5418, 0.7938], ["Ti", 0.4176, 0.4098, 0.824], ["O", 0.439, 0.7582, 0.784], ["O", 0.3428, 0.8797, 0.56], ["O", 0.2495, 0.947, 0.9536], ["O", 0.5937, 0.3726, 0.7254], ["O", 0.0961, 0.3631, 0.7234], ["O", 0.4726, 0.8152, 0.9649], ["Ti", 0.3542, 0.3379, 0.5174], ["O", 0.8565, 0.8193, 0.8789], ["O", 0.3293, 0.9911, 0.6668], ["Al", 0.0618, 0.6887, 0.8074], ["O", 0.7496, 0.7766, 0.4936], ["O", 0.4604, 0.3983, 0.4779], ["Ti", 0.8785, 0.9092, 0.6258], ["O", 0.8093, 0.587, 0.8936], ["O", 0.9855, 0.7921, 0.9528], ["O", 0.6892, 0.829, 0.7686], ["O", 0.6277, 0.637, 0.9864], ["O", 0.1963, 0.1514, 0.9012], ["O", 0.8014, 0.9709, 0.6792], ["O", 0.3288, 0.7433, 0.9007], ["O", 0.0839, 0.5174, 0.5836], ["O", 0.8266, 0.9183, 0.5735], ["Ti", 0.9808, 0.1306, 0.8277], ["O", 0.6262, 0.1175, 0.4521], ["Ti", 0.5745, 0.6877, 0.7769], ["Al", 0.8222, 0.9665, 0.8954], ["O", 0.2659, 0.4525, 0.6551], ["O", 0.8961, 0.5789, 0.6174], ["Ti", 0.7649, 0.8179, 0.8209], ["O", 0.1552, 0.6592, 0.99], ["O", 0.3978, 0.2626, 0.8651], ["O", 0.5728, 0.9314, 0.684], ["O", 0.9767, 0.2957, 0.9543], ["O", 0.7497, 0.7652, 0.6494], ["Al", 0.0967, 0.9274, 0.7547], ["Al", 0.0119, 0.6684, 0.587], ["O", 0.906, 0.9071, 0.4596], ["O", 0.9543, 0.4632, 0.4821], ["O", 0.5029, 0.504, 0.6549], ["O", 0.9827, 0.778, 0.6315], ["Al", 0.1538, 0.3618, 0.6705], ["O", 0.0096, 0.3625, 0.6485], ["O", 0.6534, 0.1957, 0.6845], ["Ti", 0.3226, 0.112, 0.8623], ["Ti", 0.8802, 0.6287, 0.7515], ["Ti", 0.1192, 0.0249, 0.9162], ["O", 0.7562, 0.4318, 0.8246], ["O", 0.5842, 0.6087, 0.4644], ["O", 0.7294, 0.5313, 0.5278]]}, "definitions": "The barrier for holes is the channel's valence edge less the insulator's, and that for electrons is the insulator's conduction edge less the channel's. By our own rule, the glass's valence edge passes over one filled level for every 20 anions, which in oxides usually puts it 0.2 to 0.7 eV under the highest, and with nitrogen can put it further. Its conduction edge passes over up to as many empty levels that are spread over fewer than ten atoms.", "run_times": ["r²SCAN and HSE06 on the channel's crystal in our DFT code (8 atoms): 40 s on 16 vCPUs (AMD EPYC).", "melt, quench and vibrations of the glass with PET-MAD, 6 runs (110 atoms): 818 to 1,363 s each on 4 vCPUs (Intel Xeon).", "r²SCAN relaxation of the glass in our DFT code, 6 runs (110 atoms): 114 to 442 s each on 16 vCPUs (AMD EPYC, Intel Xeon).", "levels of the glass in our DFT code, once with HSE06 and twice with dielectric-dependent PBE0, 6 runs (110 atoms): 258 to 387 s each on 16 vCPUs (AMD EPYC, Intel Xeon).", "melt and quench of the insulator on the channel with PET-MAD, 10 runs (236 atoms): 1,101 to 1,605 s each on 16 vCPUs (AMD EPYC).", "r²SCAN relaxation of the stack in our DFT code, 10 runs (236 atoms): 175 to 924 s each on 16 vCPUs (AMD EPYC, Intel Xeon)."]}